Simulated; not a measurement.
{"formula": "BaZn3Sn4O12", "space_group": "Im-3", "property": "point defect", "of": {"defect": "O vacancy"}, "method": {"name": "DD-RSH-CAM supercell at one k-point, with the atoms held where r²SCAN left them after a search in PBEsol, and corrected for its size", "program": "VASP 6.6.1, with our DFT code for the band gap and the permittivities, and pydefect 0.10.1 for the correction", "known_error": "Seven anion vacancies' levels were 0.2 eV from measured ones on average."}, "notes": ["Charges from +2 to 0 were calculated, in a supercell of 80 atoms whose images lie 11.0 Å apart. There, at one mean-value k-point, away from Γ, VASP relaxed seven defect structures with PBEsol, and then, with r²SCAN, the best at each charge that the defect held. A relaxation stops, often at its first step in the second functional, once it is predicted to gain under 4 meV more in the first or 8 meV in the second, and that gain is counted. One that runs out of steps may have up to 50 meV left. The size correction (after Kumagai and Oba) uses a static permittivity of 22.", "VASP then ran DD-RSH-CAM on three of the defect's structures and on the perfect cell, with the atoms held. Those are the states that were stable in r²SCAN or might become so, and the hybrid hasn't tested any other charge. The valence-band top is the perfect cell's highest level, moved by r²SCAN's step from its k-point to the true top, and the gap of 4.1 eV is DD-RSH-CAM's by our DFT code. These values leave out spin–orbit coupling, which hardly changes the ground state's gap. DD-RSH-CAM's share of exact exchange falls from 100% at short range to 22% at long range, which is the inverse of the crystal's electronic permittivity, and is half way between at 0.3 Å.", "The remaining notes are on the crystal's structure and ground state.", "The gap of an oxide of Zn, Cd, In or tetravalent Sn in r²SCAN is often half the real one."], "caution": "Some of these results are doubtful; see the notes after them.", "structure": {"cell": {"a": 7.794}, "sites": [["Ba", "2a", 0, 0, 0], ["Zn", "6b", 0, 0.5, 0.5], ["Sn", "8c", 0.25, 0.25, 0.25], ["O", "24g", 0, 0.1814, 0.3104]], "relaxed_in": "r²SCAN", "starting_structure": "a calculated one from the Alexandria database"}, "values": {"host_band_gap_eV": 4.11, "stable_charges": [2, 1, 0], "further_charges_may_be_stable": true, "transition_levels": [{"charges": "+2/+1", "above_valence_band_eV": 3.58, "below_conduction_band_eV": 0.52}, {"charges": "+1/0", "above_valence_band_eV": 3.59, "below_conduction_band_eV": 0.51}]}, "ground_state": {"method": "r²SCAN", "program": "our DFT code", "energy_above_hull_meV_per_atom": 79, "magnetic_order": "none"}, "notes_on_the_results": {"notes": ["As the Fermi level rises through the gap, the defect's charge goes from +2 to +1, then 0. (+2/+1) lies 3.58 eV above the valence-band top and 0.52 eV below the conduction-band bottom. (+1/0) lies 3.59 eV above the valence-band top and 0.51 eV below the conduction-band bottom. No negative state was found to be stable in the gap.", "Counting from the valence-band top, the study from r²SCAN's energies, in HSE06's gap of 3.0 eV, has (+2/0) at 2.64 eV. That puts (+2/0) 0.31 eV below HSE06's conduction-band bottom.", "At a charge of +2, its nearest Zn (at first 2.04 Å away) moves about 0.2 Å outwards, and its 2 nearest Sn (at first 2.07 Å away) move about 0.25 Å outwards. At a charge of +1, with one unpaired electron and 41% of the atoms' spin on two Sn and two O, its nearest Zn (at first 2.04 Å away) moves about 0.15 Å outwards, and its 2 nearest Sn (at first 2.07 Å away) move about 0.1 Å outwards. At a charge of 0, its nearest Zn (at first 2.04 Å away) moves about 0.1 Å outwards, and its 2 nearest Sn (at first 2.07 Å away) move about 0.1 Å inwards.", "At a charge of +2, DD-RSH-CAM leaves a force of 0.8 eV/Å, net of any in the perfect cell, on an atom, so that state might gain up to some tenths of an eV by relaxing.", "No run was made at a negative charge, since the search stops where PBEsol shows no level of the defect's own for more electrons, so such a state isn't ruled out.", "The charge +1 is stable by only 0.01 eV, which is within this method's error, so it may not be stable at all. In our tests on nine oxides of Zn, Cd or main-group metals, DD-RSH-CAM's gap was always wider than the measured one, by 0.7 eV on average. So this gap may be too wide, and levels may lie nearer one edge or both than is given."]}, "run_times": {"this_property": ["Our DFT code, r²SCAN DFPT permittivity and Born charges with their ground state (20 atoms, 4×4×4 k-mesh, further k-points of its own for the field's response): 25 s on 16 vCPUs (Intel Xeon).", "Our DFT code, RPA@r²SCAN dielectric matrix at one q-point with its ground state (20 atoms, 2 k-points, 987 empty bands, 150 eV screening cutoff): 28 s on 16 vCPUs (Intel Xeon).", "Our DFT code, DD-RSH-CAM single point (20 atoms, 32 k-points): 73 s on 16 vCPUs (Intel Xeon).", "Our DFT code, DD-RSH-CAM's screened stand-in single point with band energies (20 atoms, 32 k-points, bands at 1 k-point): 70 s on 16 vCPUs (Intel Xeon).", "Our DFT code, r²SCAN single point (20 atoms, 32 k-points): 7 s on 4 vCPUs (Intel Xeon).", "Our DFT code, HSE06 single point with band energies (20 atoms, 32 k-points, bands at 1 k-point): 53 s on 16 vCPUs (Intel Xeon).", "Our DFT code, r²SCAN single point with band energies (20 atoms, 5×5×5 k-mesh, bands at 4 k-points): 11 s on 4 vCPUs (Intel Xeon).", "Our DFT code, r²SCAN DFPT Γ-point phonons, permittivity and Born charges with their ground state (20 atoms, 4×4×4 k-mesh, further k-points of its own for the field's response): 71 s on 16 vCPUs (Intel Xeon).", "Our DFT code, r²SCAN DFPT Γ-point phonons with their ground state (20 atoms, 256 k-points): 1.7 min on 16 vCPUs (Intel Xeon).", "pydefect, finite-size charge corrections, 8 runs: 2 to 3 s each on 4 vCPUs (AMD EPYC), summing to 19 s.", "Its runs, timed or not, include those on the perfect crystal, and the semilocal search for the defect's structures."]}}